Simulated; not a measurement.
{"material": "amorphous SiO₂/largely crystalline HfO₂ with an oxide layer of 75% Dy and 25% La", "family": "dipole layers between amorphous silica and largely crystalline hafnia", "design": {"dopant": "La", "codopant": "Dy", "share": 75}, "added_cations_1e14_per_cm2": {"Dy": 5.44, "La": 1.81}, "method": "Learned potentials made this structure. NEP89 quenched the two films, and PET-MAD relaxed them, and then, with every mass set to 25 u, melted the middle of the stack at 5000 K, held it at 3200 K for 4.5 ps, cooled it to 1400 K in 9 ps and then to 100 K, and relaxed it. r²SCAN in our DFT code at 500 eV (PAW, Γ point, dipole correction) then relaxed it for up to 12 steps, towards 0.12 eV/Å. Atoms tagged 0 stayed where the potentials put them, and those tagged 2 moved as one body. The undoped stacks' and crystalline oxides' values were calculated beforehand in our DFT code, with the same PAW files. A threshold shift is the vacuum step of a blank, which is the same stack with a layer of HfO₂, less this stack's. The learned potential is poor for open 4f shells, so it melted Y in place of Dy, and only the DFT relaxation tells the two apart. There Dy is trivalent, with its 4f electrons held in the core, so their levels are left out of the gap.", "check_against_measurements": "This method missed its check: for six elements, differences between mean shifts were 0.32 V off, where 0.25 was allowed and predicting no change gives 0.44. That supports a large change's direction, and not its size. The other quantities are unchecked. Measured with Dy alone, in other stacks: about −0.25 V from a 1 nm cap, of which an unknown share reached the interface (Van Elshocht et al., Journal of Vacuum Science and Technology B 27, 209, 2009).", "limits": "There is no silicon channel, gate metal or fixed charge, and the layer was put at the interface by hand. The potentials have no explicit long-range electrostatics. PET-MAD's energies favour large dipoles more than r²SCAN's do, so it probably exaggerates differences between layers. The slab's free faces can set its gap. The melt's height is fixed by an assumed volume for each oxide, which the added thickness mostly repeats.", "note": "This is one small glass. Its step scatters from glass to glass by 0.6 to 1.2 V, depending on the layer, so only the mean of many is a prediction. A state's shares are as our DFT code divides it among the atoms, and another division would give other shares.", "caution": "Some of these results are doubtful; see the notes after them.", "zero_of_the_shifts": "The blank only adds HfO₂ to HfO₂, which should shift nothing, yet its vacuum step lies 0.26 ± 0.05 V from that of the stack with no layer, for an unknown cause. So the zero of these shifts is unsure by about that much, and those from the blank were mostly more negative than the measured ones.", "threshold_shift_of_all_cells_V": {"mean": -0.403, "standard_error": 0.076, "cells": 128, "mean_from_the_stack_with_no_layer": -0.138}, "r2SCAN": {"vacuum_step_hafnia_less_silica_eV": -1.989, "slab_gap_eV": 3.614, "highest_filled_state_shares": {"O": 0.95, "Si": 0.01, "Hf": 0.01, "Dy": 0.02, "La": 0.01}, "lowest_empty_state_shares": {"O": 0.39, "Si": 0.0, "Hf": 0.6, "Dy": 0.0, "La": 0.0}, "threshold_shift_V": 0.405, "largest_force_left_eV_per_angstrom": 0.11, "dopants": {"Dy": {"effective_coordination_number": 5.24, "oxygen_bond_angstrom": 2.273, "share_of_its_oxygens_on_Si": 0.46, "share_of_its_oxygens_on_Hf": 0.65}, "La": {"effective_coordination_number": 4.98, "oxygen_bond_angstrom": 2.435, "share_of_its_oxygens_on_Si": 0.33, "share_of_its_oxygens_on_Hf": 0.67}}, "Si_O_Si_bridges": 40, "oxygens_on_one_Si": 16, "O_O_bonds": 0}, "structure_from_the_learned_potentials": {"cell_angstrom": [10.5, 10.5, 29.0], "elements": "O O Si O O O O Si O O O Si O O O Si O Si Si O O O O O O O Si O Si Si O O O Si O O Si O Si O Si O O O O Si O O Si O Si O O O O Si O O Si O O Si Si O O Si Si O Si Si O O O Hf O Hf O Hf Hf Hf Hf Hf O O O O O Hf O O O O O O O Hf O Hf O Hf O Hf O O Hf O Hf O Hf O O O Hf O O O O Hf O O O O O Hf O Hf Hf O O O Hf O Hf O O O O Hf O Hf O O O O O Dy O Dy Dy La O O O O O O O Dy O O La O Dy Dy", "tags": "01110110011110011111010011011001010100000110011000001100011110110000110111122212122222121112121122212221112212111122212212121121121111112222212111111111111111111111", "positions_angstrom": [[8.967, 6.445, 8.1], [4.914, 1.959, 14.383], [2.557, 2.684, 11.332], [4.948, 6.839, 9.624], [9.405, 0.626, 7.986], [8.933, 6.32, 14.868], [9.263, 5.008, 10.247], [9.169, 3.607, 6.231], [5.308, 5.463, 5.272], [0.455, 6.581, 12.993], [4.11, 10.23, 15.405], [9.708, 5.757, 13.558], [5.752, 7.428, 12.214], [7.286, 8.563, 7.864], [1.901, 3.538, 7.513], [0.324, 10.016, 13.524], [8.15, 10.481, 10.306], [2.05, 4.361, 8.866], [9.443, 10.333, 9.401], [2.68, 9.667, 9.711], [4.008, 9.13, 7.353], [3.647, 4.685, 9.012], [6.119, 5.39, 7.705], [0.86, 5.498, 8.773], [2.372, 1.113, 11.392], [6.142, 3.607, 12.811], [3.455, 10.267, 8.348], [3.291, 7.341, 11.696], [1.676, 10.27, 10.867], [6.698, 5.622, 6.153], [3.082, 10.198, 5.191], [0.278, 0.204, 10.24], [2.336, 0.606, 7.524], [3.922, 1.377, 15.536], [7.866, 4.524, 5.806], [0.323, 1.181, 13.532], [9.377, 0.523, 6.359], [7.292, 7.122, 5.797], [1.704, 3.716, 5.91], [3.676, 7.601, 5.057], [1.979, 0.696, 5.93], [1.459, 9.504, 12.367], [6.68, 4.987, 10.67], [3.804, 6.419, 7.237], [4.608, 0.813, 8.871], [5.661, 3.82, 11.277], [5.296, 0.173, 11.428], [8.884, 2.026, 5.907], [8.414, 7.812, 8.774], [9.402, 3.874, 7.816], [4.685, 5.792, 8.428], [0.396, 0.261, 5.782], [1.748, 3.428, 10.149], [4.179, 2.666, 11.014], [2.661, 4.949, 5.348], [9.754, 5.168, 8.721], [0.123, 4.007, 5.549], [4.448, 5.062, 11.594], [6.389, 2.578, 14.046], [2.211, 3.407, 12.694], [7.875, 7.308, 10.246], [7.172, 8.71, 6.23], [8.028, 5.816, 10.926], [6.303, 2.526, 10.333], [8.358, 9.813, 5.861], [4.127, 9.036, 5.736], [3.829, 6.07, 5.654], [2.122, 2.226, 5.354], [4.7, 6.67, 11.226], [5.151, 1.355, 10.352], [5.762, 9.239, 5.564], [9.68, 8.77, 8.972], [7.156, 8.042, 16.559], [9.046, 0.52, 19.717], [10.154, 2.517, 15.955], [3.884, 9.426, 22.408], [0.383, 5.545, 23.888], [2.131, 1.59, 23.511], [2.797, 6.136, 16.139], [7.38, 4.182, 22.418], [3.754, 3.056, 18.454], [2.133, 6.842, 23.516], [9.122, 5.593, 21.936], [7.384, 7.99, 23.943], [9.12, 0.342, 21.925], [0.382, 7.988, 23.939], [3.829, 9.604, 20.302], [0.382, 4.179, 22.413], [7.422, 9.541, 20.247], [7.194, 0.62, 16.28], [5.584, 9.462, 18.241], [5.635, 8.312, 22.127], [2.419, 1.845, 15.385], [2.131, 5.592, 21.933], [0.4, 4.823, 20.063], [5.97, 9.646, 16.095], [7.38, 2.737, 23.941], [7.382, 9.428, 22.408], [9.129, 3.066, 22.124], [5.648, 5.405, 19.824], [9.131, 8.312, 22.124], [0.381, 9.427, 22.41], [7.376, 0.295, 23.882], [0.393, 10.139, 20.216], [3.689, 8.329, 18.583], [3.643, 6.849, 14.381], [9.128, 1.592, 23.51], [5.63, 3.066, 22.127], [2.213, 0.471, 19.753], [5.633, 5.594, 21.934], [8.974, 4.639, 17.988], [4.133, 6.796, 19.843], [0.996, 2.922, 14.399], [3.8, 4.289, 20.276], [3.884, 0.292, 23.881], [2.134, 3.063, 22.122], [0.382, 2.736, 23.934], [7.731, 8.368, 18.437], [5.629, 0.343, 21.923], [3.882, 7.987, 23.938], [5.455, 4.222, 18.221], [2.132, 8.313, 22.124], [6.178, 8.942, 14.203], [5.634, 6.841, 23.521], [9.459, 7.364, 18.704], [2.259, 5.723, 19.791], [5.63, 1.588, 23.511], [1.895, 2.189, 18.771], [1.849, 7.399, 18.872], [0.374, 0.295, 23.881], [5.666, 0.276, 19.831], [7.109, 1.473, 19.352], [8.971, 5.629, 19.655], [4.506, 1.882, 16.996], [9.082, 9.884, 18.047], [7.067, 6.748, 19.421], [7.379, 5.546, 23.898], [9.131, 6.843, 23.52], [3.879, 2.735, 23.94], [3.882, 4.179, 22.415], [2.129, 0.34, 21.928], [7.391, 4.382, 20.325], [3.882, 5.545, 23.89], [1.232, 7.122, 16.211], [0.356, 9.701, 15.142], [0.487, 8.684, 17.366], [9.259, 9.714, 13.176], [9.029, 0.824, 15.067], [0.354, 3.472, 17.808], [6.838, 6.545, 14.498], [2.083, 4.621, 15.024], [4.245, 7.338, 16.993], [10.116, 4.198, 13.645], [8.347, 5.952, 12.513], [4.135, 1.582, 19.778], [6.953, 3.485, 15.261], [7.398, 1.369, 13.581], [7.323, 10.038, 12.204], [9.599, 2.122, 18.857], [2.492, 4.74, 17.943], [7.38, 2.95, 17.496], [2.326, 9.835, 18.114], [2.356, 5.67, 12.947], [4.103, 8.702, 13.308]]}, "structure_after_r2SCAN": {"cell_angstrom": [10.5, 10.5, 29.0], "elements": "O O Si O O O O Si O O O Si O O O Si O Si Si O O O O O O O Si O Si Si O O O Si O O Si O Si O Si O O O O Si O O Si O Si O O O O Si O O Si O O Si Si O O Si Si O Si Si O O O Hf O Hf O Hf Hf Hf Hf Hf O O O O O Hf O O O O O O O Hf O Hf O Hf O Hf O O Hf O Hf O Hf O O O Hf O O O O Hf O O O O O Hf O Hf Hf O O O Hf O Hf O O O O Hf O Hf O O O O O Dy O Dy Dy La O O O O O O O Dy O O La O Dy Dy", "tags": "01110110011110011111010011011001010100000110011000001100011110110000110111122212122222121112121122212221112212111122212212121121121111112222212111111111111111111111", "positions_angstrom": [[8.967, 6.445, 8.1], [4.936, 2.065, 14.201], [2.591, 2.692, 11.299], [4.941, 6.856, 9.599], [9.405, 0.626, 7.986], [8.884, 6.221, 14.797], [9.254, 5.011, 10.242], [9.169, 3.607, 6.231], [5.308, 5.463, 5.272], [0.354, 6.698, 12.913], [4.101, 10.326, 15.161], [9.651, 5.787, 13.444], [5.683, 7.373, 12.18], [7.286, 8.563, 7.864], [1.901, 3.538, 7.513], [0.368, 10.021, 13.462], [8.156, 10.468, 10.306], [2.05, 4.368, 8.856], [9.44, 10.328, 9.391], [2.687, 9.658, 9.699], [4.008, 9.13, 7.353], [3.647, 4.682, 9.003], [6.119, 5.39, 7.705], [0.86, 5.498, 8.773], [2.383, 1.123, 11.349], [6.257, 3.639, 12.696], [3.455, 10.267, 8.348], [3.228, 7.303, 11.58], [1.678, 10.281, 10.828], [6.698, 5.622, 6.153], [3.082, 10.198, 5.191], [0.277, 0.215, 10.225], [2.336, 0.606, 7.524], [3.944, 1.465, 15.345], [7.866, 4.524, 5.806], [0.351, 1.178, 13.442], [9.377, 0.523, 6.359], [7.292, 7.122, 5.797], [1.704, 3.716, 5.91], [3.676, 7.601, 5.057], [1.979, 0.696, 5.93], [1.497, 9.503, 12.318], [6.658, 4.967, 10.532], [3.804, 6.419, 7.237], [4.608, 0.813, 8.871], [5.676, 3.805, 11.197], [5.276, 0.154, 11.433], [8.884, 2.026, 5.907], [8.414, 7.812, 8.774], [9.402, 3.874, 7.816], [4.685, 5.792, 8.428], [0.396, 0.261, 5.782], [1.753, 3.434, 10.14], [4.209, 2.653, 10.979], [2.661, 4.949, 5.348], [9.754, 5.168, 8.721], [0.123, 4.007, 5.549], [4.448, 5.024, 11.538], [6.452, 2.644, 13.956], [2.269, 3.426, 12.664], [7.844, 7.31, 10.222], [7.172, 8.71, 6.23], [7.982, 5.809, 10.859], [6.326, 2.48, 10.296], [8.358, 9.813, 5.861], [4.127, 9.036, 5.736], [3.829, 6.07, 5.654], [2.122, 2.226, 5.354], [4.653, 6.625, 11.178], [5.166, 1.329, 10.338], [5.762, 9.239, 5.564], [9.683, 8.764, 8.98], [7.282, 8.171, 16.313], [9.315, 0.668, 19.433], [10.099, 2.545, 15.824], [4.165, 9.581, 22.133], [0.663, 5.7, 23.613], [2.412, 1.744, 23.237], [2.827, 6.249, 15.966], [7.66, 4.337, 22.143], [4.021, 3.184, 18.208], [2.413, 6.996, 23.241], [9.403, 5.747, 21.662], [7.665, 8.145, 23.668], [9.401, 0.496, 21.65], [0.663, 8.142, 23.664], [4.093, 9.753, 20.053], [0.662, 4.334, 22.139], [7.693, 9.675, 19.969], [7.166, 0.659, 16.152], [5.794, 9.539, 18.05], [5.916, 8.466, 21.853], [2.444, 1.996, 15.295], [2.412, 5.746, 21.658], [0.673, 4.974, 19.825], [5.949, 9.694, 15.896], [7.66, 2.892, 23.666], [7.662, 9.583, 22.134], [9.409, 3.22, 21.85], [5.935, 5.533, 19.547], [9.412, 8.466, 21.85], [0.662, 9.582, 22.135], [7.657, 0.45, 23.608], [0.66, 10.25, 19.912], [3.924, 8.453, 18.354], [3.573, 6.868, 14.19], [9.408, 1.746, 23.236], [5.911, 3.22, 21.852], [2.486, 0.625, 19.495], [5.914, 5.749, 21.66], [9.319, 4.806, 17.744], [4.41, 6.913, 19.557], [0.943, 2.948, 14.246], [4.086, 4.426, 20.026], [4.164, 0.447, 23.606], [2.414, 3.217, 21.847], [0.663, 2.89, 23.659], [7.944, 8.532, 18.14], [5.91, 0.497, 21.648], [4.163, 8.141, 23.664], [5.722, 4.349, 17.952], [2.413, 8.467, 21.849], [6.178, 9.015, 14.011], [5.914, 6.996, 23.246], [9.694, 7.583, 18.495], [2.531, 5.84, 19.545], [5.911, 1.743, 23.236], [2.161, 2.35, 18.56], [2.097, 7.522, 18.654], [0.655, 0.449, 23.606], [5.933, 0.419, 19.566], [7.392, 1.602, 19.097], [9.257, 5.805, 19.383], [4.597, 1.923, 16.784], [9.289, 10.1, 17.675], [7.318, 6.874, 19.072], [7.66, 5.7, 23.624], [9.412, 6.997, 23.246], [4.16, 2.889, 23.666], [4.163, 4.333, 22.14], [2.41, 0.494, 21.654], [7.683, 4.542, 20.046], [4.163, 5.699, 23.615], [1.263, 7.214, 16.08], [0.493, 9.739, 15.077], [0.723, 8.855, 17.243], [9.287, 9.71, 13.208], [9.1, 0.679, 15.134], [0.65, 3.59, 17.501], [6.784, 6.529, 14.4], [1.936, 4.696, 15.005], [4.371, 7.579, 16.655], [10.164, 4.251, 13.412], [8.274, 5.951, 12.447], [4.418, 1.731, 19.54], [6.932, 3.62, 15.152], [7.494, 1.428, 13.581], [7.347, 10.141, 12.236], [9.915, 2.281, 18.664], [2.752, 4.863, 17.72], [7.713, 3.124, 17.266], [2.603, 9.985, 17.879], [2.22, 5.711, 12.835], [4.104, 8.75, 13.109]]}, "notes_on_the_results": {"known_limit": "Where our DFT code holds a lanthanide's 4f shell in the core, it uses pslibrary's PAW files with an added f projector. That projector was set by agreement with VASP, so a repeat in VASP isn't wholly independent. "}, "run_times": ["melt and quench of 2 cells with the learned potential PET-MAD, 64 runs (164 atoms): 2,496 to 7,906 s each on 4 vCPUs (AMD EPYC, Intel Xeon).", "r²SCAN relaxation in our DFT code, 128 runs (164 atoms): 144 to 1,318 s each on 16 vCPUs (AMD EPYC, Intel Xeon).", "HSE06 single point in our DFT code, 4 runs (164 atoms): 440 to 667 s each on 16 vCPUs (AMD EPYC)."]}